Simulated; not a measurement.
{"formula": "Dy3Cu4Ge4", "space_group": "Immm", "property": "electron–phonon coupling and superconductivity", "method": {"name": "Harmonic phonons and their coupling to the electrons by linear response in r²SCAN, without spin–orbit coupling, and then the isotropic Eliashberg equations, with an assumed μ* of 0.13, the conventional value (arXiv:cond-mat/9604124), which we take at the phonons' root mean square energy", "program": "our DFT code", "known_error": "In our tests on 39 superconductors it gave 0.3 to 5.5 times the measured transition temperature, and typically 1.3 times, on 20 its λ was typically 1.5 times the value inferred from experiment, and a few metals that hardly superconduct, or don't, got transitions of up to 12 K, but no crystal in those tests has 4f moments."}, "notes": ["The mesh of phonons stands for a supercell 13 Å wide. The electrons' smearing of 0.4 eV, with which the phonons were calculated, can hide a weak charge-density wave. For the sums over the Fermi surface, the phonons and their coupling were interpolated onto a much denser mesh.", "The 4f moments of Dy, which would break the pairs and could remove any transition, are left out.", "A transition temperature of zero means that none was found down to 0.1 K.", "The remaining notes are on the crystal's structure and ground state.", "Dy is calculated as trivalent, with its 4f electrons held in the core, so their moment and levels are left out. Its PAW file is pslibrary's, regenerated with an added f projector that was set by agreement with VASP."], "caution": "Some of these results are doubtful; see the notes after them.", "values": {"electron_phonon_coupling_lambda": 0.18, "lambda_by_the_element_that_moves": {"Dy": 0.05, "Cu": 0.06, "Ge": 0.06}, "three_lowest_branches_share_of_lambda_percent": 18, "most_strongly_coupled_share_of_the_zone_that_gives_half_of_lambda_percent": 29, "superconducting_temperature_without_4f_moments_K": 0.0, "superconducting_temperature_at_other_mu_star_without_4f_moments_K": {"0.10": 0, "0.16": 0}, "superconducting_temperature_anisotropic_without_4f_moments_K": 0.0, "sommerfeld_coefficient_with_phonon_enhancement_mJ_per_K2_per_mol_of_formula_units": 5.3, "states_of_both_spins_at_fermi_level_per_eV_per_atom": 0.18, "plasma_energy_eV": 3.2, "root_mean_square_fermi_speed_1e6_m_per_s": 0.63, "coupling_weighted_logarithmic_mean_phonon_energy_meV": 14, "coupling_weighted_root_mean_square_phonon_energy_meV": 16, "lambda_times_mean_square_phonon_energy_meV2": 48, "phonon_energy_below_which_half_of_lambda_lies_meV": 14, "highest_phonon_energy_meV": 30}, "structure": {"cell": {"a": 4.172, "b": 6.606, "c": 13.844}, "sites": [["Dy", "2a", 0, 0, 0], ["Dy", "4j", 0.5, 0, 0.3692], ["Cu", "8l", 0, 0.3111, 0.3313], ["Ge", "4h", 0, 0.1909, 0.5], ["Ge", "4i", 0, 0, 0.2167]], "relaxed_in": "r²SCAN", "starting_structure": "a measured one from the Crystallography Open Database"}, "ground_state": {"method": "r²SCAN", "program": "our DFT code", "energy_above_hull_meV_per_atom": 0, "magnetic_order_without_4f_moments": "none"}, "notes_on_the_results": {"notes": ["The density of states is averaged over much less than 0.1 eV, and a mean over that range differs from it.", "With an eighth of the points on the mesh for the Fermi surface, λ comes out within 1%. The full mesh's density of states is within 3% of the converged one. The phonons' own mesh wasn't refined. The phonons were calculated directly at none of the wavevectors that would double the primitive cell, so an instability there could be missed."]}, "run_times": {"this_property": ["Our DFT code, r²SCAN single point, 2 runs (11 atoms): 8 s (48 k-points) and 34 s (480 k-points) on 4 vCPUs (Intel Xeon).", "Our DFT code, r²SCAN relaxation (11 atoms, 192 k-points, 4 steps): 10 s on 16 vCPUs (Intel Xeon).", "Our DFT code, r²SCAN DFPT electron–phonon coupling with its ground state, Boltzmann resistivity and Eliashberg equations (11 atoms, 243 k-points, 9-point q-mesh, 4,608-point fine k- and q-mesh): 78 min on 60 vCPUs (Intel Xeon).", "Together these used 78 vCPU-hours."]}}